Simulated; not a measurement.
{"formula": "Zr(SeO3)2", "space_group": "P2_1/c", "property": "refractive index and optical absorption", "method": {"name": "r²SCAN by independent particles, moved to HSE06's gap, without excitons, local fields, phonons or spin–orbit coupling", "program": "dft", "known_error": "In our tests on 54 crystals with direct gaps over 1.2 eV, it missed the refractive index measured below the gap by 3% on average, while Abbe numbers were about a quarter too high, and absorption near the edge was often only half the measured."}, "notes": ["The remaining notes are on the crystal's structure and ground state.", "The gap in r²SCAN is typically 20 to 30% too narrow, by our tests."], "structure": {"cell": {"a": 5.002, "b": 8.705, "c": 7.029, "beta": 110.5}, "sites": [["Zr", "2a", 0, 0, 0], ["Se", "4e", 0.349, 0.1318, 0.662], ["O", "4e", 0.108, 0.0411, 0.7421], ["O", "4e", 0.2375, 0.1832, 0.156], ["O", "4e", 0.3604, 0.641, 0.6215]], "relaxed_in": "r²SCAN", "starting_structure": "a guess, made by putting other elements into another crystal's structure, and relaxing or resizing it with learned potentials"}, "values": {"refractive_index_at_long_wavelengths": 1.85, "electronic_permittivity": 3.43, "refractive_index_at_589_nm": 1.89, "refractive_index_at_589_nm_by_polarisation": {"at 8° from c": 1.79, "along b": 1.92, "nearly perpendicular to the bc plane": 1.95}, "birefringence_at_long_wavelengths": 0.15, "birefringence_at_589_nm": 0.162, "abbe_number": 33, "onset_of_direct_absorption_at_1_per_μm_eV": 5.47, "onset_above_band_gap_eV": 0.14, "onset_of_direct_absorption_at_10_per_μm_eV": 5.66, "direct_absorption_at_589_nm_per_μm": 0, "efficiency_of_an_ideal_solar_cell_0.5_μm_thick_by_direct_absorption_percent": 0.0}, "ground_state": {"method": "r²SCAN", "program": "dft", "energy_above_hull_meV_per_atom": 0, "magnetic_order": "none"}, "notes_on_the_results": {"notes": ["Every transition is moved up by 1.00 eV, which makes the least direct gap 5.33 eV, as in HSE06. That is also its band gap.", "The transition across r²SCAN's least direct gap, at Γ, is weak: its Kane energy 2|p|²/m is 0.21 eV, as a mean over polarisations. The first transition at that point whose mean Kane energy is 1 eV or more lies 0.74 eV higher.", "The polarisations' onsets lie close together: their spread, from where one reaches 1 per μm to where all do, is 0.05 eV.", "Up to 12 eV, the mean ε₂, smoothed, has a peak of 4.9 at 7.6 eV.", "The onsets share the error of HSE06's gap. In our tests on crystals other than halides to which it gave 4 to 6 eV, HSE06 missed 14 measured band gaps by 0.4 eV on average, nearly always too narrow, and 28 edges of absorption by as much, either way."]}, "run_times": {"this_property": ["HSE06 single point with band energies (18 atoms, 24 k-points, bands at 7 k-points): 28 s on 16 vCPUs (AMD EPYC).", "r²SCAN single point with independent-particle optics, 2 runs (18 atoms, 60 k-points): 18 s (1 k-point for the optics, 44 empty bands) and 7.7 min (70 empty bands) on 4 vCPUs (AMD EPYC).", "Together these used 39 vCPU-minutes."]}}